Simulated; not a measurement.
{"formula": "Cs3AgMn2Br9", "space_group": "P-3m1", "property": "band gap", "method": {"name": "HSE06, without phonons or spin–orbit coupling", "program": "dft", "known_error": "In our tests HSE06 and r²SCAN disagreed on which magnets are half-metals, as on Co₂MnSi and Co₂FeSi, and we have no test of one spin's gap against measurement."}, "notes": ["HSE06 exaggerates a metal's splitting of the spins, and can make a half-metal of one that really has no such gap, or no moments.", "The calculation keeps the crystal's symmetry, so it could miss a gap that needs orbitals or charges to order, or atoms to pair.", "The remaining notes are on the crystal's structure and ground state.", "r²SCAN+U+rVV10 can choose the wrong magnetic order, or give one to a crystal that really has none."], "caution": "The crystal's structure or ground state is in some doubt; see the notes after the results.", "values": {"band_gap_eV": 0.0, "gap_of_one_spin_eV": 4.55, "sizes_of_the_largest_moments_within_atomic_spheres_μB": {"Mn": 4.42, "Ag": 0.13}}, "structure": {"cell": {"a": 7.582, "c": 9.299}, "sites": [["Cs", "1a", 0, 0, 0], ["Cs", "2d", "1/3", "2/3", 0.3368], ["Ag", "1b", 0, 0, 0.5], ["Mn", "2d", "1/3", "2/3", 0.8319], ["Br", "3e", 0.5, 0, 0], ["Br", "6i", 0.1701, 0.8299, 0.6727]], "relaxed_in": "r²SCAN+U+rVV10 (U = 1.7 eV on Mn)", "starting_structure": "a calculated one from the Alexandria database"}, "ground_state": {"method": "r²SCAN+U+rVV10", "program": "dft", "energy_above_hull_meV_per_atom": 19, "band_gap_eV": 0.0, "magnetic_order": "ferromagnetic"}, "notes_on_the_results": {"notes": ["It is a half-metal in HSE06: the minority spin has a gap of 4.55 eV, with the Fermi level about 0.9 eV above the gap's lower edge.", "In r²SCAN+U+rVV10 it is a half-metal too.", "The remaining notes are on the crystal's structure and ground state.", "The ground state's Fermi level lies about 0.5 eV below a gap of about 1.8 eV, with 1 hole between them for every 15 atoms.", "The crystal comes out as a metal with its U, which suits insulators: a U favours moments, and an order of charges or orbitals that would open a gap can be missed."]}, "run_times": {"this_property": ["HSE06 single point with band energies (15 atoms, 36 k-points, bands at 4 k-points, spin-polarised): 2.0 min on 16 vCPUs (Intel Xeon).", "HSE06 single point with band energies (15 atoms, 36 k-points, bands at 4 k-points, spin-polarised): 53 s on 32 vCPUs (Intel Xeon).", "PBEsol+U single point, 2 runs (15 atoms, 9 k-points, spin-polarised): 10 to 13 s each on 4 vCPUs (Intel Xeon).", "PBEsol+U search for the lowest filling of the orbitals (15 atoms, 9 k-points, spin-polarised, light settings): 14 s on 4 vCPUs (Intel Xeon).", "Together these used 62 vCPU-minutes."]}}